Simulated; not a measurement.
{"series": "Binding of C₂O₄²⁻, to give Sc(III) with n × oxalate, at a net charge of +3 − 2n", "what_changes": "the number of ligands, n", "about": "These values are gathered from the members' own records, and the series may have further members that aren't given here. A pair of members is compared in the methods that have both. The methods disagree on it if two put it in opposite orders, each by more than any stated margin, and it's otherwise too close to tell if one is within that margin. Signs are counted likewise. A percentage is null where the mean size is within the margin. Agreement between methods doesn't show that they're right.", "quantities": [{"quantity": "log₁₀ K of binding, with 12 outer waters", "methods_and_checks": ["Single points in def2-TZVPD and SMD water, with any CCSD(T) in a local approximation (DLPNO) and near its basis limit, on B3LYP-D4's structures and vibrations of the lowest forms that a learned potential proposed, at 25 °C. Any CCSD(T) has ωB97M-V's outer waters. All methods share their arrangements, which scatter by about 6 kJ/mol a solute, so small differences between members may be chance. Against 553 binding constants that were measured, or follow from measured constants, ωB97M-V's values with 12 outer waters were 2.5 powers of ten off on average (50% of their mean size), with a mean error of +1.8. The other methods' average misses were: PBE0-D3(BJ) 3.3, r²SCAN-D4 2.9, CCSD(T) 2.5 (on 131). Between like-charged cases that differ only in the ion or the ligand, the 2741 changes were off by 67% of their measured mean size, and 92% of the 1754 of a power of ten or more had the right sign. Within one oxidation state, the 2708 changes were off by 67% of their measured mean size, and 92% of the 1736 of a power of ten or more had the right sign. The check of ωB97M-V, whose marks were 2 powers of ten, 50% and 85%, was missed."], "members": [{"member": "n = 1", "note": "[Sc(H₂O)₇]³⁺ + C₂O₄²⁻ ⇌ [Sc(C₂O₄)(H₂O)₅]⁺ + 2 H₂O.", "ωB97M-V": 12.2, "PBE0-D3(BJ)": 14.2, "r²SCAN-D4": 13.2, "CCSD(T)": 14.5}, {"member": "n = 2", "note": "[Sc(C₂O₄)(H₂O)₅]⁺ + C₂O₄²⁻ ⇌ [Sc(C₂O₄)₂(H₂O)₃]⁻ + 2 H₂O.", "ωB97M-V": 7.3, "PBE0-D3(BJ)": 6.8, "r²SCAN-D4": 6.2, "CCSD(T)": 8.0}], "agreement": {"margin": 0.5, "all methods": {"on_each_member's_sign": {"agree": 2, "disagree": 0}, "on_each_pair's_order": {"agree": 1, "disagree": 0}}, "PBE0-D3(BJ) against ωB97M-V": {"on_each_member's_sign": {"agree": 2, "disagree": 0}, "on_each_pair's_order": {"agree": 1, "disagree": 0}, "mean_difference": 0.75, "mean_absolute_difference_as_percent_of_the_mean_size": 12.8, "mean_absolute_difference_in_changes_between_members_as_percent_of_their_mean_size": 51.0}, "r²SCAN-D4 against ωB97M-V": {"on_each_member's_sign": {"agree": 2, "disagree": 0}, "on_each_pair's_order": {"agree": 1, "disagree": 0}, "mean_difference": -0.05, "mean_absolute_difference_as_percent_of_the_mean_size": 10.8, "mean_absolute_difference_in_changes_between_members_as_percent_of_their_mean_size": 42.9}, "CCSD(T) against ωB97M-V": {"on_each_member's_sign": {"agree": 2, "disagree": 0}, "on_each_pair's_order": {"agree": 1, "disagree": 0}, "mean_difference": 1.5, "mean_absolute_difference_as_percent_of_the_mean_size": 15.4, "mean_absolute_difference_in_changes_between_members_as_percent_of_their_mean_size": 32.7}}}, {"quantity": "log₁₀ K of binding, with no outer waters", "methods_and_checks": ["Single points in def2-TZVPD and SMD water, with any CCSD(T) in a local approximation (DLPNO) and near its basis limit, on B3LYP-D4's structures and vibrations of the lowest forms that a learned potential proposed, at 25 °C. Each species' form was chosen by ωB97M-V, allowing for outer waters, and so needn't be its lowest without them, or in another method. Against 553 binding constants that were measured, or follow from measured constants, ωB97M-V's values with no outer waters were 9.3 powers of ten off on average (185% of their mean size), with a mean error of +9.3. The other methods' average misses were: PBE0-D3(BJ) 10.0, r²SCAN-D4 10.1, LC-ωPBE-D3(BJ) 10.4, CCSD(T) 9.1 (on 188). Between like-charged cases that differ only in the ion or the ligand, the 2741 changes were off by 121% of their measured mean size, and 93% of the 1754 of a power of ten or more had the right sign. Within one oxidation state, the 2708 changes were off by 120% of their measured mean size, and 93% of the 1736 of a power of ten or more had the right sign. The check of ωB97M-V, whose marks were 2 powers of ten, 50% and 85%, was missed."], "members": [{"member": "n = 1", "note": "[Sc(H₂O)₇]³⁺ + C₂O₄²⁻ ⇌ [Sc(C₂O₄)(H₂O)₅]⁺ + 2 H₂O.", "ωB97M-V": 21.8, "PBE0-D3(BJ)": 21.9, "r²SCAN-D4": 22.2, "LC-ωPBE-D3(BJ)": 22.0, "CCSD(T)": 24.1}, {"member": "n = 2", "note": "[Sc(C₂O₄)(H₂O)₅]⁺ + C₂O₄²⁻ ⇌ [Sc(C₂O₄)₂(H₂O)₃]⁻ + 2 H₂O.", "ωB97M-V": 16.6, "PBE0-D3(BJ)": 16.3, "r²SCAN-D4": 16.7, "LC-ωPBE-D3(BJ)": 16.6, "CCSD(T)": 17.3}], "agreement": {"margin": 0.5, "all methods": {"on_each_member's_sign": {"agree": 2, "disagree": 0}, "on_each_pair's_order": {"agree": 1, "disagree": 0}}, "PBE0-D3(BJ) against ωB97M-V": {"on_each_member's_sign": {"agree": 2, "disagree": 0}, "on_each_pair's_order": {"agree": 1, "disagree": 0}, "mean_difference": -0.1, "mean_absolute_difference_as_percent_of_the_mean_size": 1.0, "mean_absolute_difference_in_changes_between_members_as_percent_of_their_mean_size": 7.7}, "r²SCAN-D4 against ωB97M-V": {"on_each_member's_sign": {"agree": 2, "disagree": 0}, "on_each_pair's_order": {"agree": 1, "disagree": 0}, "mean_difference": 0.25, "mean_absolute_difference_as_percent_of_the_mean_size": 1.3, "mean_absolute_difference_in_changes_between_members_as_percent_of_their_mean_size": 5.8}, "LC-ωPBE-D3(BJ) against ωB97M-V": {"on_each_member's_sign": {"agree": 2, "disagree": 0}, "on_each_pair's_order": {"agree": 1, "disagree": 0}, "mean_difference": 0.1, "mean_absolute_difference_as_percent_of_the_mean_size": 0.5, "mean_absolute_difference_in_changes_between_members_as_percent_of_their_mean_size": 3.8}, "CCSD(T) against ωB97M-V": {"on_each_member's_sign": {"agree": 2, "disagree": 0}, "on_each_pair's_order": {"agree": 1, "disagree": 0}, "mean_difference": 1.5, "mean_absolute_difference_as_percent_of_the_mean_size": 7.8, "mean_absolute_difference_in_changes_between_members_as_percent_of_their_mean_size": 30.8}}}, {"quantity": "the product's shortest bond from the centre to that ligand, in Å", "methods_and_checks": ["B3LYP-D4 in C-PCM water, with no outer waters. Each species' form was chosen by ωB97M-V, allowing for outer waters, and so needn't be its lowest without them, or in another method."], "members": [{"member": "n = 1", "note": "In [Sc(C₂O₄)(H₂O)₅]⁺.", "B3LYP-D4": 2.112}, {"member": "n = 2", "note": "In [Sc(C₂O₄)₂(H₂O)₃]⁻.", "B3LYP-D4": 2.099}]}]}